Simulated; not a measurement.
{"formula": "Zr3Te4", "space_group": "C2/m", "property": "electric field gradients and quadrupole couplings", "method": {"name": "r²SCAN+rVV10", "program": "dft", "known_error": "In our tests on 74 crystals, 83 quadrupole couplings of various elements lay typically 10% from the measured ones, and within 25% four times in five, though small ones can be far off."}, "notes": ["The gradients are for atoms at rest. Vzz is the tensor's principal value of largest size. A coupling is the size of eQVzz/h, for the isotope's tabulated quadrupole moment Q (Stone, IAEA, INDC(NDS)-0833, 2021). A site's number counts its element's sites in the structure's order.", "Spin–orbit coupling is left out, which can move the gradients at and beside Te. In our tests it moved some heavy elements' by next to nothing, and Bi's in Bi₂Se₃ by over half."], "caution": "Some of these results are doubtful; see the notes after them.", "structure": {"cell": {"a": 15.134, "b": 3.926, "c": 7.294, "beta": 118.45}, "sites": [["Zr", "2a", 0, 0, 0], ["Zr", "4i", 0.2494, 0, 0.3022], ["Te", "4i", 0.1031, 0, 0.449], ["Te", "4i", 0.3643, 0, 0.0412]], "relaxed_in": "r²SCAN+rVV10", "starting_structure": "a guess, made by putting other elements into another crystal's structure, and relaxing or resizing it with learned potentials"}, "values": {"sites": {"Zr1": {"Vzz_1e21_V_per_m2": -8.01, "asymmetry": 0.95, "Vzz_axis": "at 62° to its shortest bond (to Te)", "isotope": "91Zr", "quadrupole_coupling_size_MHz": 34.1, "highest_NQR_line_MHz": 9.09}, "Zr2": {"Vzz_1e21_V_per_m2": -4.45, "asymmetry": 0.34, "Vzz_axis": "at 43° to its shortest bond (to Te)", "isotope": "91Zr", "quadrupole_coupling_size_MHz": 18.9, "highest_NQR_line_MHz": 5.56}, "Te1": {"Vzz_1e21_V_per_m2": -5.08, "asymmetry": 0.88}, "Te2": {"Vzz_1e21_V_per_m2": -5.01, "asymmetry": 0.56}}}, "ground_state": {"method": "r²SCAN+rVV10", "program": "dft", "energy_above_hull_meV_per_atom": 14, "magnetic_order": "none"}, "notes_on_the_results": {"notes": ["At Te1 and Te2, a coarser mesh of k-points may change the gradient by up to a quarter, or by 0.04 × 10²¹ V/m² where it is small.", "Where the asymmetry is near 1, Vzz's sign and axis say little.", "The remaining notes are on the crystal's structure and ground state.", "Another structure of this formula, one built by analogy with a form of Hf₃Te₄, in space group P6_3/m, lies 13 meV per atom below the crystal."]}, "run_times": {"this_property": ["r²SCAN+rVV10 single point with electric field gradients, 2 runs (7 atoms): 20 s (1,080 k-points) and 34 s (2,304 k-points) on 16 vCPUs (AMD EPYC)."]}}